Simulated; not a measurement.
{"formula": "Cr4N", "space_group": "I4_1md", "property": "Bader charges", "method": {"name": "r²SCAN, with Bader's analysis of the density", "program": "our DFT code", "known_error": "In our tests on over 100 crystals, our DFT code's and VASP's mean charges of an element differed by 0.01 e in the median, and by about 0.3 e at most, in perchlorates, where our DFT code's match a calculation with all the electrons."}, "notes": ["Sites are numbered by element in the order of the structure's list, and are given only where an element's atoms differ by 0.05 e or more.", "A Bader charge is not an oxidation state: in a salt it's usually smaller, and in an alloy it also counts how the atoms share the space.", "Our own script averages the atoms' charges, and gives any maximum of the density on a bond between two like atoms of a non-metal or metalloid to those atoms.", "Electrons between the atoms, as in an electride, count as an atom's unless the density has a maximum there.", "The remaining notes are on the crystal's structure and ground state.", "r²SCAN can give a metal moments that are too large, or that the real one lacks, and can choose the wrong order.", "r²SCAN's large moments on Cr made several metals' volumes over 5% too large in our tests.", "r²SCAN puts the magnetic metals Cr, Fe and Co too low in energy beside many of their compounds, so this crystal's energy above the hull may be too high."], "structure": {"cell": {"a": 6.504, "c": 5.725}, "sites": [["Cr", "8b", 0, 0.2047, 0], ["Cr", "8b", 0, 0.2219, 0.5002], ["N", "4a", 0, 0, 0.7519]], "relaxed_in": "r²SCAN", "starting_structure": "a calculated one from the Alexandria database"}, "values": {"mean_charges_e": {"Cr": 0.42, "N": -1.7}, "charges_of_unlike_sites_e": {"Cr1": 0.56, "Cr2": 0.29}, "mean_basin_volumes_Å3": {"Cr": 12.8, "N": 9.4}}, "ground_state": {"method": "r²SCAN", "program": "our DFT code", "energy_above_hull_meV_per_atom": 171, "magnetic_order": "antiferromagnetic"}, "notes_on_the_results": {"notes": ["The remaining notes are on the crystal's structure and ground state.", "The crystal's relaxation began in space group Fdd2 with 10 atoms in the primitive cell, and ended within 0.03 Å of the higher symmetry of space group I4_1md."]}, "run_times": {"this_property": ["Our DFT code, r²SCAN single point with Bader charges (10 atoms, 9×9×9 k-mesh, spin-polarised): 71 s on 16 vCPUs (AMD EPYC)."]}}